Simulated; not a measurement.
{"film": "Ni", "face": "Ni(111)", "precursor": "Ni(CH2CHCH2)Cp", "co_reactants": ["HCHO"], "abbreviations": {"CpH": "cyclopentadiene, C5H6", "Cp": "cyclopentadienyl, C5H5"}, "about": "A calculated cycle of thermal atomic layer deposition (ALD), in growth on one face of the film itself, so it says nothing of nucleation on another material. Its values are calculated, and use a measurement only where they say so. The precursor and the process may never have been tried, and volatility wasn't calculated. * marks an adsorbed species, (g) a gas and (s) a solid. Formulas show which atoms are joined, and no multiple bonds.", "caveat": "In rev-vdW-DF2's tests of this slab with Cl, CO and an adatom, a finer k-mesh than the energies' moved an energy of adsorption by up to 0.01 eV (0.8%), a wider cell (where the site was the same) by 0.007 eV (0.4%), and more held layers by 0.01 eV (0.6%), where the percentages are of those energies' mean size. r²SCAN+rVV10 makes the clean slab a stronger magnet than rev-vdW-DF2 does (0.81 μB an atom against 0.65), and can stand apart on it: counted from CH₄ and H₂, it puts a C atom 0.48 eV higher, against at most 0.13 on the pure metals without spin.", "series": ["Thermal ALD on Ni(111) with HCHO, in which the metal's precursor changes", "Thermal ALD on Ni(111) from Ni(CH2CHCH2)Cp, in which the co-reactant changes", "Thermal ALD from Ni(CH2CHCH2)Cp and HCHO, in which the film or its face changes"], "conditions": "Ni(CH2CHCH2)Cp at 10 Pa for 2 s, then HCHO at 100 Pa for 10 s, each followed by 5 s in vacuum.", "method": {"slab": "The slab was cut from the crystal at rev-vdW-DF2's lattice (a = 3.497 Å), and is 6.1 Å thick, with its lowest 50% of atoms held. It's a magnet in rev-vdW-DF2, with up to 0.7 μB on an atom, and the learned potentials that proposed its structures take no spin.", "dft": "Plane-wave PAW DFT in our DFT code. Each adsorbed fragment and each step was calculated alone on a slab about 11 to 14 Å wide. Learned potentials proposed poses and paths, and rev-vdW-DF2 gave the structures and the adsorbates' harmonic vibrations. r²SCAN+rVV10, optB88-vdW and RPBE are single points on those. optB88-vdW is close kin to rev-vdW-DF2, so their agreement shows little. RPBE has no dispersion, and can leave a molecule unbound on those structures, which acts as a false barrier to its landing, so its kinetics means little for bulky precursors.", "network": "The steps were listed by rule: the loss of each ligand, the scissions of small fragments, chosen transfers of H and of ligands, and the ways to volatile products. A step outside that list may be faster. A metal complex or silane that any of our cycles doses is taken only in the pose in which it lands, even where a step makes it on the face. Some have a form that is lower by 0.2 to about 2 eV, so such a step can be far too slow. A larger ligand breaks down only by the one or two routes that a rough search with the learned potential PET-MAD found easiest, and takes H in one order. That choice matters: for one Ru precursor, adding other cycles' carbon fragments cut the growth 7 to 600 times, and the precursor's own deposition thousands of times.", "rates": "Harmonic transition-state theory, on the adsorbates' own modes less a saddle's lowest, with those under 50 cm⁻¹ raised to that, and ideal gases with their full entropy. There's no tunnelling, and equivalent paths count once. Diffusion and a molecule's landing in its adsorbed state are assumed to have no barrier. An atom joins or leaves a solid, with no barrier, as a bare adatom. On a flat face a lone one usually lies well above the solid, so the last ligand may leave more easily at a real step or island. A metal atom can also do so with one of the face's O, as at a kink, and in a further run with one halogen. Either can give etching, which may or may not be real. Where DFT's layers of a compound film's own elements, or of Al or Zn, gather into islands, atoms also pass straight between those and the solids, which can speed etching as well as growth, though a step's values are a lone adatom's. Other atoms first have to leave theirs.", "simulation": "Our own mean-field rate equations, with 15 sites a nm² and nothing fitted to measurements, ran from the clean face for up to 100 cycles. Residues can go on building up for thousands, so even a growth that isn't marked as still changing may later fall, or stop. By-products never return, one with a metal, Si or B but no C or H leaves no faster than its vapour pressure in that functional allows (where it isn't also a reactant, and the calculated solids and 100 Pa of O2 can make it up; RPBE's is often many powers of ten above the others', and can give false etching), and the face keeps its structure. In a cycle, residues stay on top and block the face, and a solid that their chemical potentials favour is only noted. The precursor was also run by itself, on the steps that all its cycles on this face share, and once more with its metal's carbides, nitrides, oxides and phosphides free to grow and one atomic layer of the film within reach. Any carbon of its own can also become graphite, with no barrier, in a third such run, and in no other. In those three its own O, and its N except on a nitride, are crowded as its other fragments are. No other solid has a surface of its own, so the model can miss the growth of an oxide that ends a real window. The cycles ended sooner only where they repeated exactly, or were very slow to integrate. Any others are marked as still changing if their deposit varied by over 5% plus 0.005 atoms a nm² in the last 30, unless they swing. A swing's mean can depend on the time steps. Bare foreign adatoms that are under 1e-20 a site name no solid, unless the face also holds islands of them, or bare carbon chains.", "crowding": "A fragment's binding weakens as in DFT's layers of it, or of one with the same two or more atoms other than H, and steeply beyond the densest, which a small cell can make too sharp for a large ligand. Any other, and NH3, is raised by the layer's spreading pressure times its van der Waals footprint, and if it's volatile by at most its binding. Any attraction in DFT's layers is left out, unless single atoms gather into islands. A gas with a calculated vapour pressure counts as volatile above 1e-4 Pa, a sharp switch that can itself start or stop the growth. Only this cycle's own layers lend their curves, so another cycle on this face may crowd the same fragment differently. A molecule that may lie on top of the layer takes almost no room, so one that evaporates slowly can pile up past a layer. A metal complex's saddle is raised as its reactants are, and any other by the mean of its two sides. There are no hydrogen bonds between unlike species, so NH3 and H2O are hindered too much. In 5678 of our rev-vdW-DF2 calculations of a fragment or a saddle in a layer of another, made after this rule was chosen, the mean rise was 0.52 eV, and 0.80 eV by this rule, whose mean error was 0.50 eV (77% of the rises' mean size). 40% of those layers were of O, CO, Cl or F, and 75% on pure metals. A full layer can jam, since a step's products need their whole size in it, which can give a false lack of growth. Growth can be very sensitive to those sizes: making one residue 7% smaller cut one cycle's a hundredfold, and giving fragments that differ only in H their own sizes, in place of one, moved some onsets by over 200 K, in several functionals alike. The model also assumes that H crowds only H, that bare metal atoms crowd only each other, that a co-reactant's own O, N, halogen, Si, B, Al or Zn species crowd only each other (but for O beside a halide or oxide precursor), and that all the rest crowd each other. In DFT's layers those groups do crowd each other. The assumption stands in for a real layer's defects and for reactions on top of it, so the groups' amounts can add up to more than a real face holds. One further run has a single group. Where a layer was calculated in two cells, and its lone fragment binds more strongly in the wider one than in the narrower, that gain is left out, as is any smaller repulsion."}, "checks_against_measurements": ["This model missed our pass mark against published processes (70% of each outcome right, and temperatures within 50 K, better than guessing their median and 75% in order). So did an earlier version, whose cases guided its changes. It ran at its own doses, on flat faces, and is fitted to no case, but wasn't built blind to any. Growth counted, self-limited or not, at any temperature that the paper tried, unless one foreign solid stayed favoured. The figures are rev-vdW-DF2's. Its new cases are too few for a pass. Of 6 processes that grew the metal, it grew it in 3, but all of those are just old cases with one more dose. In 6 that grew an oxide or a nitride, it grew no metal, but nothing else either. For 7 precursors, its temperatures of decomposition were a mean 219 K from the published ones (42% of the absolute temperature; +162 K with its sign), or 120 K (23%; +40 K) if their carbon can become graphite, against 85 K for guessing their median. Many of the published ones are only upper bounds, and one is disputed. On the old cases, which are no test of the changes, it grew the metal in 19 of the 24 that did (RPBE in 4, and rev-vdW-DF2 in 2 if every adsorbate crowds every other), and wrongly in 3 of the 11 that didn't. It was off by 78 K (16%; +58 K) in 18 lowest reported temperatures of growth, against 47 K for guessing, and by 267 K (50%; +255 K) in 8 of decomposition, or 126 K (24%; +37 K) with graphite, against 86 K. Temperatures outside 50 to 650 °C count as those ends, and without graphite 9 of the 15 precursors didn't decompose below 650 °C. Most of the processes that grew the metal burn the ligands of Ru, Rh or Ir, and none confirms the model's growth from a chloride, or of a silicide or an aluminide.", "The model also missed our pass mark on published processes for Co, Cu, Ni, Pt, W and four nitrides, with no silicide or aluminide among them. They were listed beforehand, but the model was then changed after runs on closely related cycles, and a few weren't calculated. In rev-vdW-DF2 it grew the metal in 13 of 15 that did (7 if every adsorbate crowds every other, and 4 in RPBE), though two of those were only a Cu precursor's own decomposition. The count stayed at 13 until more of nitrogen's steps were added, which made it 14, but that came after these results had been seen, so the gain is no test. It grew the metal in just 2 of 12 more that had been set aside as poorer tests. It grew a conducting nitride in 2 of 10 that did, and only from 450 °C. Of 28 that gave an oxide, another nitride or nothing, it wrongly grew the conductor in 11 (4 with that crowding), and nothing in 14. With O₂ or O₃ as the only co-reactant, all 12 processes of Co, Cu, Ni and W really gave oxides, but it gave the metal in 7. It was off by a mean 122 K (23% of the absolute temperature; +89 K with its sign) in 11 lowest reported temperatures of growth, most of all on the nitrides, against 79 K for guessing their median. In 11 temperatures of decomposition, many only bounds and none on Cu or Ni, it was off by 264 K (51%; +264 K), or 135 K (26%; +84 K) with graphite, against 66 K. Those figures count as 650 °C the 2 that didn't grow below that, and the 7 that didn't decompose (1 with graphite).", "Against the tabulated enthalpies of 26 whole reactions of 12 precursors (halides, carbonyls and RuO₄), for each molecule of precursor, the mean absolute error was 1.57 eV (47% of the mean size) in rev-vdW-DF2, 1.59 (47%) in r²SCAN+rVV10, 1.94 (57%) in optB88-vdW and 1.76 (52%) in RPBE. Every one was too far uphill in every method, so the methods' spread doesn't show this error. VASP repeated three of them in all but RPBE, and was a further 0.05 to 0.36 eV uphill (2% to 13% of the error). In rev-vdW-DF2, 93 differences between them of over 0.3 eV (5.1 on average) were 15% off, and 95% had the right sign. So rev-vdW-DF2 missed our pass mark (0.5 eV and 15%). For 3 that burn two precursors' ligands, the mean absolute error was 5.53 eV (8.9% of the mean size) in rev-vdW-DF2, 4.46 (7.1%) in r²SCAN+rVV10, 5.67 (9.1%) in optB88-vdW and 4.88 (7.8%) in RPBE. So rev-vdW-DF2 missed our pass mark (the same).", "Against 15 barriers of small molecules on Ru, Rh, Ir and NiAl, derived from measurements (three are those of functionals that match molecular beams, one of them RPBE), the mean absolute error was 0.41 eV (46% of the mean size) in rev-vdW-DF2, 0.50 (55%) in r²SCAN+rVV10, 0.35 (39%) in optB88-vdW and 0.16 (18%) in RPBE. On average rev-vdW-DF2 put the 7 from the gas 0.56 eV (77%) too low, the 5 splittings on the surface 0.29 eV (31%) too low and the 3 recombinations 0.28 eV (22%) too high. In rev-vdW-DF2, 29 differences between them of over 0.2 eV (0.87 on average) were 58% off, and 86% had the right sign. So rev-vdW-DF2 missed our pass mark (0.2 eV and 25%, with differences under 50% off and 85% right in sign). RPBE met it. Trends between faces are barely tested. No measured case had a halogen, a precursor or a large ligand, or was on Mo or a silicide.", "Against 9 binding energies of H, O and small molecules on Ru, Rh and Ir, derived from measurements, the mean absolute error was 0.33 eV (29% of the mean size) in rev-vdW-DF2, 0.49 (43%) in r²SCAN+rVV10, 0.33 (29%) in optB88-vdW and 0.29 (25%) in RPBE. In rev-vdW-DF2, all of them were too strong. RPBE's error is mostly that of NH₃ and two alkanes, which it binds too weakly or not at all. In rev-vdW-DF2, 7 differences between them of over 0.2 eV (0.61 on average) were 25% off, and 100% had the right sign. So rev-vdW-DF2 missed our pass mark (0.2 eV and 25%, with differences under 50% off and 85% right in sign). Trends between faces are barely tested. No measured case had a halogen, a precursor or a large ligand, or was on Mo or a compound."], "this_network": {"fragments": 77, "steps": {"with a saddle": 107, "with no saddle on their lowest proposed path": 1, "with an estimated top": 3}, "layers": 13}, "how_steps_are_given": "Each functional's list is the reaction energy and the barrier (electronic, in eV), and log10 of the rate constant per second at 200, 300 and 400 °C. All are for the bare face, and count from reactants that lie apart, so crowding changes them. A rate is the constant times each reactant's coverage, and a landing's is for one site at its dose's pressure. The bonds and the prefactor are rev-vdW-DF2's, and the prefactor goes with the electronic barrier at 300 °C. The lists of fastest steps rank only scissions, chosen transfers and desorption, and not additions or most other reverse steps, which may be faster.", "cycle": {"simulation": "rev-vdW-DF2's at 400 °C", "outcome": "no growth of Ni, with solid C favoured", "route": "A closed route for one unit of film, which doesn't run at any useful rate. It's pieced together from the commonest steps in any of that simulation's cycles, with a preference for taking up a co-reactant and for ordinary by-products. It builds more of a large ligand than it takes up, by running that ligand's breakdown backwards. That is unlikely to be real, as the listed steps can make few other large molecules.", "net": {"reaction": "Ni(CH2CHCH2)Cp(g) + 1/3 HCHO(g) → Ni(s) + 5/3 CpH(g) + 1/3 H2O(g)", "electronic energy, and free energy at 200, 300 and 400 °C with each gas at 1 bar, in eV": {"rev-vdW-DF2": [-0.59, -1.03, -1.11, -1.2], "r²SCAN+rVV10": [-0.51, -0.94, -1.03, -1.12], "optB88-vdW": [-0.6, -1.04, -1.12, -1.21], "RPBE": [-0.59, -1.02, -1.11, -1.2]}, "agreement": "The functionals agree on the sign at 300 °C, where they differ by up to 0.09 eV, or 8% of its mean size.", "by_other_methods": {"about": "Enthalpy at 298 K, partly from measurement. The gases and the solid's free atoms are in each method, in Gaussians, with rev-vdW-DF2's vibrations. The atoms condense by their elements' measured enthalpies of sublimation (CRC Handbook, 2000), and a compound forms from its elements in rev-vdW-DF2. It has no spin–orbit coupling, whose lowering of a heavy atom would put deposition further downhill. No rate or simulation uses it. Against the tabulated enthalpies of 12 reductions of gaseous halides and oxides by H₂, the mean absolute error was 0.46 eV (20% of the mean size) in ωB97M-V, 0.55 (23%) in ωB97M(2) and 0.35 (15%) in CCSD(T). So ωB97M-V missed our pass mark (0.5 eV and 15%). On the 26 reactions by which the slabs' methods were checked, the mean absolute error was 0.72 eV (21% of the mean size) in ωB97M-V, 0.85 (25%) in ωB97M(2) and 0.32 (9.4%) in CCSD(T). On the 3 that burn ligands, the mean absolute error was 1.68 eV (2.7% of the mean size) in ωB97M-V, 1.68 (2.7%) in ωB97M(2) and 0.32 (2.1%) in CCSD(T) (on the 1 that gave a value). No scored case had Rh or Ir. The double hybrid ωB97M(2) can break down on Ni and Co complexes: it gives 4.0 eV for Ni(CO)4 → Ni + 4 CO, over twice CCSD(T)'s 1.9. No scored case had Co.", "enthalpy_at_25_°C_eV": {"CCSD(T)": -0.2, "ωB97M-V": -1.27, "ωB97M(2)": 0.74}}}, "doses": [{"dose": "Ni(CH2CHCH2)Cp", "sum": "Ni(CH2CHCH2)Cp(g) + 6 C2* → Ni(s) + 4 CCHCHC* + CHCCHC*", "steps": [{"step": "Ni(CH2CHCH2)Cp(g) → Ni(CH2CHCH2)(Cp)*", "rev-vdW-DF2": [-1.08, 0.0, 3.8, 3.8, 3.7], "r²SCAN+rVV10": [-1.18, 0.0, 3.8, 3.8, 3.7], "optB88-vdW": [-1.03, 0.0, 3.8, 3.8, 3.7], "RPBE": [0.55, 0.55, -6.0, -4.9, -4.1]}, {"step": "Ni(CH2CHCH2)(Cp)* → Ni(CH2CHCH2)* + (Cp)*", "rev-vdW-DF2": [-1.5, 8.1, 8.8, 9.3], "r²SCAN+rVV10": [-1.48, 0.52, 7.5, 8.3, 8.9], "optB88-vdW": [-1.55, 0.48, 8.0, 8.7, 9.2], "RPBE": [-1.3, 0.77, 4.9, 6.1, 7.0], "bonds_at_the_saddle": "Ni–C 1.99 Å", "log10_prefactor": 12.9}, {"step": "(Cp)* → CHCHCHCHCH*", "rev-vdW-DF2": [0.52, 0.9, 3.6, 5.2, 6.3], "r²SCAN+rVV10": [0.49, 0.91, 3.6, 5.1, 6.3], "optB88-vdW": [0.61, 0.97, 2.9, 4.6, 5.8], "RPBE": [0.7, 1.02, 2.4, 4.2, 5.4], "bonds_at_the_saddle": "C–C 2.04 Å", "log10_prefactor": 13.2}, {"step": "CHCHCHCHCH* → CHCHCCHCH* + H*", "rev-vdW-DF2": [-0.2, 0.35, 10.6, 11.0, 11.4], "r²SCAN+rVV10": [-0.29, 0.24, 11.8, 12.1, 12.2], "optB88-vdW": [-0.19, 0.39, 10.2, 10.7, 11.1], "RPBE": [-0.16, 0.39, 10.1, 10.7, 11.1], "bonds_at_the_saddle": "C–H 1.65 Å", "log10_prefactor": 14.1}, {"step": "CHCHCCHCH* → CHCHCCHC* + H*", "rev-vdW-DF2": [0.1, 0.72, 6.6, 7.8, 8.6], "r²SCAN+rVV10": [0.14, 0.75, 6.3, 7.5, 8.4], "optB88-vdW": [0.15, 0.77, 6.0, 7.3, 8.2], "RPBE": [0.17, 0.8, 5.7, 7.0, 7.9], "bonds_at_the_saddle": "C–H 1.79 Å", "log10_prefactor": 14.1}, {"step": "CHCHCCHC* → CCHCCHC* + H*", "rev-vdW-DF2": [0.12, 0.75, 6.4, 7.6, 8.4], "r²SCAN+rVV10": [0.19, 0.8, 5.8, 7.1, 8.0], "optB88-vdW": [0.17, 0.81, 5.8, 7.1, 8.0], "RPBE": [0.2, 0.84, 5.4, 6.8, 7.8], "bonds_at_the_saddle": "C–H 1.80 Å", "log10_prefactor": 14.2}, {"step": "Ni(CH2CHCH2)* → Ni* + CH2CHCH2*", "rev-vdW-DF2": [0.11, 0.42, 7.8, 8.5, 9.0], "r²SCAN+rVV10": [-0.05, 0.32, 8.9, 9.4, 9.8], "optB88-vdW": [0.26, 0.46, 7.4, 8.1, 8.7], "RPBE": [0.72, 0.9, 2.7, 4.3, 5.4], "bonds_at_the_saddle": "Ni–C 2.65 Å", "log10_prefactor": 12.2}, {"step": "CCHCCHC* → CCHC* + CHC*", "rev-vdW-DF2": [0.48, 1.47, -1.6, 1.1, 3.0], "r²SCAN+rVV10": [0.52, 1.54, -2.3, 0.5, 2.5], "optB88-vdW": [0.52, 1.48, -1.6, 1.1, 2.9], "RPBE": [0.51, 1.53, -2.2, 0.6, 2.6], "bonds_at_the_saddle": "C–C 2.15 Å", "log10_prefactor": 14.0}, {"step": "CH2CHCH2* → CH2CHCH* + H*", "rev-vdW-DF2": [0.0, 0.55, 8.3, 9.1, 9.7], "r²SCAN+rVV10": [0.01, 0.59, 7.9, 8.8, 9.4], "optB88-vdW": [0.04, 0.6, 7.8, 8.7, 9.4], "RPBE": [0.07, 0.62, 7.5, 8.5, 9.2], "bonds_at_the_saddle": "C–H 1.75 Å", "log10_prefactor": 14.0}, {"step": "CH2CHCH* → CHCHCH* + H*", "rev-vdW-DF2": [-0.13, 0.45, 9.5, 10.1, 10.6], "r²SCAN+rVV10": [-0.06, 0.5, 8.9, 9.7, 10.3], "optB88-vdW": [-0.11, 0.49, 9.0, 9.8, 10.3], "RPBE": [-0.05, 0.51, 8.8, 9.6, 10.2], "bonds_at_the_saddle": "C–H 1.70 Å", "log10_prefactor": 14.1}, {"step": "CHCHCH* → C2H2* + CH*", "rev-vdW-DF2": [-0.28, 0.75, 5.2, 6.6, 7.6], "r²SCAN+rVV10": [-0.17, 0.81, 4.7, 6.1, 7.1], "optB88-vdW": [-0.23, 0.83, 4.5, 6.0, 7.0], "RPBE": [-0.25, 0.81, 4.7, 6.1, 7.2], "bonds_at_the_saddle": "C–C 1.98 Å", "log10_prefactor": 13.2}, {"step": "CCHC* + CH* → CHCCHC*", "rev-vdW-DF2": [-0.42, 0.84, 4.1, 5.7, 6.8], "r²SCAN+rVV10": [-0.58, 0.83, 4.2, 5.8, 6.9], "optB88-vdW": [-0.39, 0.88, 3.7, 5.4, 6.5], "RPBE": [-0.42, 0.87, 3.8, 5.5, 6.6], "bonds_at_the_saddle": "C–C 1.93 Å", "log10_prefactor": 13.1}, {"step": "C2H2* → CHC* + H*", "rev-vdW-DF2": [0.31, 1.13, 2.9, 4.8, 6.1], "r²SCAN+rVV10": [0.29, 1.13, 2.9, 4.8, 6.2], "optB88-vdW": [0.34, 1.17, 2.4, 4.4, 5.8], "RPBE": [0.39, 1.24, 1.7, 3.9, 5.3], "bonds_at_the_saddle": "C–H 1.77 Å", "log10_prefactor": 14.7}, {"step": "C2* + H* → CHC*", "times": "6", "rev-vdW-DF2": [-0.51, 0.79, 5.5, 6.9, 7.9], "r²SCAN+rVV10": [-0.42, 0.86, 4.7, 6.3, 7.4], "optB88-vdW": [-0.53, 0.82, 5.1, 6.6, 7.6], "RPBE": [-0.57, 0.78, 5.6, 7.0, 7.9], "bonds_at_the_saddle": "C–H 1.46 Å", "log10_prefactor": 13.8}, {"step": "2 CHC* → CCHCHC*", "times": "4", "rev-vdW-DF2": [-0.29, 1.1, 1.1, 3.2, 4.6], "r²SCAN+rVV10": [-0.21, 1.11, 1.0, 3.1, 4.5], "optB88-vdW": [-0.34, 1.11, 1.0, 3.1, 4.6], "RPBE": [-0.37, 1.12, 0.9, 3.0, 4.5], "bonds_at_the_saddle": "C–C 1.98 Å", "log10_prefactor": 12.8}, {"step": "Ni* → Ni(s)", "reaction_energy_eV": {"rev-vdW-DF2": -1.17, "r²SCAN+rVV10": -1.26, "optB88-vdW": -1.11, "RPBE": -1.05}}]}, {"dose": "HCHO", "sum": "4 CCHCHC* + CHCCHC* + 1/3 HCHO(g) → 5/3 CpH(g) + 1/3 H2O(g) + 6 C2*", "steps": [{"step": "CCHCHC* → 2 CHC*", "times": "4", "rev-vdW-DF2": [0.29, 1.38, -0.5, 2.0, 3.8], "r²SCAN+rVV10": [0.21, 1.32, 0.2, 2.5, 4.2], "optB88-vdW": [0.34, 1.45, -1.2, 1.4, 3.3], "RPBE": [0.37, 1.49, -1.6, 1.1, 3.0], "bonds_at_the_saddle": "C–C 1.98 Å", "log10_prefactor": 14.2}, {"step": "HCHO(g) → HCHO*", "times": "1/3", "rev-vdW-DF2": [-1.02, 0.0, 5.2, 5.1, 5.1], "r²SCAN+rVV10": [-1.3, 0.0, 5.2, 5.1, 5.1], "optB88-vdW": [-1.02, 0.0, 5.2, 5.1, 5.1], "RPBE": [-0.23, 0.0, 2.8, 2.6, 2.5]}, {"step": "HCHO* → CH2* + O*", "times": "1/3", "rev-vdW-DF2": [-0.54, 0.82, 5.0, 6.4, 7.4], "r²SCAN+rVV10": [-0.55, 0.79, 5.3, 6.6, 7.6], "optB88-vdW": [-0.46, 0.89, 4.2, 5.7, 6.8], "RPBE": [-0.39, 0.95, 3.6, 5.2, 6.4], "bonds_at_the_saddle": "C–O 1.80 Å", "log10_prefactor": 13.6}, {"step": "CHC* → CH* + C*", "times": "2/3", "rev-vdW-DF2": [0.44, 1.3, -0.6, 1.7, 3.4], "r²SCAN+rVV10": [0.66, 1.51, -2.8, -0.1, 1.8], "optB88-vdW": [0.42, 1.31, -0.7, 1.6, 3.3], "RPBE": [0.5, 1.35, -1.1, 1.3, 3.1], "bonds_at_the_saddle": "C–C 1.96 Å", "log10_prefactor": 13.2}, {"step": "CHC* → C2* + H*", "times": "6", "rev-vdW-DF2": [0.51, 1.3, 1.0, 3.1, 4.7], "r²SCAN+rVV10": [0.42, 1.28, 1.2, 3.3, 4.8], "optB88-vdW": [0.53, 1.35, 0.4, 2.6, 4.2], "RPBE": [0.57, 1.35, 0.4, 2.7, 4.3], "bonds_at_the_saddle": "C–H 1.46 Å", "log10_prefactor": 14.5}, {"step": "CHC* + C* → CCHC*", "times": "2/3", "rev-vdW-DF2": [-0.23, 1.04, 2.1, 4.0, 5.4], "r²SCAN+rVV10": [-0.21, 0.98, 2.7, 4.5, 5.8], "optB88-vdW": [-0.25, 1.03, 2.1, 4.1, 5.4], "RPBE": [-0.34, 0.99, 2.5, 4.4, 5.7], "bonds_at_the_saddle": "C–C 2.03 Å", "log10_prefactor": 13.1}, {"step": "CCHC* + CHC* → CCHCCHC*", "times": "2/3", "rev-vdW-DF2": [-0.48, 0.99, 2.5, 4.4, 5.7], "r²SCAN+rVV10": [-0.52, 1.02, 2.3, 4.2, 5.5], "optB88-vdW": [-0.52, 0.96, 2.9, 4.7, 6.0], "RPBE": [-0.51, 1.02, 2.2, 4.1, 5.5], "bonds_at_the_saddle": "C–C 2.15 Å", "log10_prefactor": 13.1}, {"step": "CH2* → CH* + H*", "times": "1/3", "rev-vdW-DF2": [-0.38, 0.29, 10.8, 11.2, 11.5], "r²SCAN+rVV10": [-0.29, 0.35, 10.0, 10.6, 11.0], "optB88-vdW": [-0.36, 0.31, 10.5, 10.9, 11.3], "RPBE": [-0.33, 0.32, 10.4, 10.9, 11.3], "bonds_at_the_saddle": "C–H 1.67 Å", "log10_prefactor": 13.7}, {"step": "CCHCCHC* + H* → CHCHCCHC*", "times": "2/3", "rev-vdW-DF2": [-0.12, 0.63, 6.8, 8.0, 8.8], "r²SCAN+rVV10": [-0.19, 0.61, 7.0, 8.2, 9.0], "optB88-vdW": [-0.17, 0.64, 6.7, 7.9, 8.7], "RPBE": [-0.2, 0.64, 6.7, 7.9, 8.7], "bonds_at_the_saddle": "C–H 1.80 Å", "log10_prefactor": 13.5}, {"step": "CHCCHC* + CH* → CHCHCCHC*", "rev-vdW-DF2": [-0.18, 1.02, 1.9, 3.8, 5.2], "r²SCAN+rVV10": [-0.37, 0.98, 2.3, 4.2, 5.5], "optB88-vdW": [-0.24, 1.03, 1.8, 3.7, 5.1], "RPBE": [-0.21, 1.05, 1.5, 3.5, 4.9], "bonds_at_the_saddle": "C–C 2.02 Å", "log10_prefactor": 12.8}, {"step": "CHCHCCHC* + H* → CHCHCCHCH*", "times": "5/3", "rev-vdW-DF2": [-0.1, 0.62, 6.9, 8.0, 8.9], "r²SCAN+rVV10": [-0.14, 0.61, 7.0, 8.1, 8.9], "optB88-vdW": [-0.15, 0.63, 6.8, 8.0, 8.8], "RPBE": [-0.17, 0.63, 6.7, 7.9, 8.8], "bonds_at_the_saddle": "C–H 1.79 Å", "log10_prefactor": 13.5}, {"step": "CHCHCCHCH* + H* → CHCHCHCHCH*", "times": "5/3", "rev-vdW-DF2": [0.2, 0.55, 7.3, 8.4, 9.1], "r²SCAN+rVV10": [0.29, 0.52, 7.7, 8.6, 9.3], "optB88-vdW": [0.19, 0.58, 7.0, 8.1, 8.9], "RPBE": [0.16, 0.55, 7.4, 8.4, 9.1], "bonds_at_the_saddle": "C–H 1.65 Å", "log10_prefactor": 13.3}, {"step": "CHCHCHCHCH* → (Cp)*", "times": "5/3", "rev-vdW-DF2": [-0.52, 0.38, 8.6, 9.3, 9.9], "r²SCAN+rVV10": [-0.49, 0.42, 8.2, 9.0, 9.6], "optB88-vdW": [-0.61, 0.36, 8.8, 9.5, 10.0], "RPBE": [-0.7, 0.32, 9.2, 9.9, 10.3], "bonds_at_the_saddle": "C–C 2.04 Å", "log10_prefactor": 12.7}, {"step": "(Cp)* + H* → CpH*", "times": "5/3", "rev-vdW-DF2": [0.65, 0.91, 3.4, 5.1, 6.3], "r²SCAN+rVV10": [0.73, 0.94, 3.2, 4.9, 6.1], "optB88-vdW": [0.58, 0.95, 3.0, 4.8, 6.0], "RPBE": [0.52, 0.9, 3.5, 5.2, 6.4], "bonds_at_the_saddle": "C–H 1.42 Å", "log10_prefactor": 13.1}, {"step": "CpH* → CpH(g)", "times": "5/3", "rev-vdW-DF2": [1.73, 1.73, -0.6, 2.6, 4.7], "r²SCAN+rVV10": [1.86, 1.86, -1.9, 1.4, 3.8], "optB88-vdW": [1.64, 1.64, 0.4, 3.3, 5.4], "RPBE": [0.25, 0.25, 13.0, 13.1, 13.1], "log10_prefactor": 17.7}, {"step": "H* + O* → OH*", "times": "2/3", "rev-vdW-DF2": [0.22, 1.25, 1.0, 3.3, 4.9], "r²SCAN+rVV10": [0.03, 1.3, 0.5, 2.9, 4.5], "optB88-vdW": [0.19, 1.28, 0.8, 3.1, 4.7], "RPBE": [0.18, 1.23, 1.3, 3.5, 5.1], "bonds_at_the_saddle": "O–H 1.32 Å", "log10_prefactor": 14.3}, {"step": "2 OH* → H2O* + O*", "times": "1/3", "rev-vdW-DF2": [0.25, 0.59, 7.3, 8.3, 9.1], "r²SCAN+rVV10": [0.7, 0.83, 4.8, 6.2, 7.3], "optB88-vdW": [0.26, 0.58, 7.4, 8.4, 9.1], "RPBE": [-0.01, 0.44, 8.9, 9.6, 10.2], "bonds_at_the_saddle": "O–H 1.65 Å, H–O 1.02 Å", "log10_prefactor": 13.5}, {"step": "H2O* → H2O(g)", "times": "1/3", "rev-vdW-DF2": [0.44, 0.44, 10.6, 11.2, 11.6], "r²SCAN+rVV10": [0.59, 0.59, 9.0, 9.9, 10.5], "optB88-vdW": [0.46, 0.46, 10.4, 11.0, 11.5], "RPBE": [0.05, 0.05, 13.0, 13.1, 13.1], "log10_prefactor": 15.1}]}]}, "competing_reactions": {"fastest_steps_of_each_reactant_and_ligand": {"Ni(CH2CHCH2)(Cp)*": [{"step": "Ni(CH2CHCH2)(Cp)* → Ni(cyclo[CCHCHCHCH])(CH2CHCH2)* + H*", "rev-vdW-DF2": [-1.73, 0.55, 8.1, 9.0, 9.6], "r²SCAN+rVV10": [-1.84, 0.5, 8.6, 9.3, 9.9], "optB88-vdW": [-1.71, 0.53, 8.3, 9.1, 9.7], "RPBE": [-1.18, 0.42, 9.5, 10.1, 10.6], "bonds_at_the_saddle": "C–H 1.65 Å", "log10_prefactor": 13.8}, {"step": "Ni(CH2CHCH2)(Cp)* → Ni(CH2CHCH2)* + (Cp)*", "values": "as above"}, {"step": "Ni(CH2CHCH2)(Cp)* → Ni(CH2CHCH)(Cp)* + H*", "rev-vdW-DF2": [-1.61, 0.55, 7.8, 8.6, 9.2], "r²SCAN+rVV10": [-1.85, 0.51, 8.2, 8.9, 9.5], "optB88-vdW": [-1.55, 0.55, 7.8, 8.6, 9.2], "RPBE": [-1.2, 0.4, 9.4, 9.9, 10.3], "bonds_at_the_saddle": "C–H 1.50 Å", "log10_prefactor": 13.4}, {"step": "Ni(CH2CHCH2)(Cp)* → Ni(CH2CHCH2)Cp(g)", "rev-vdW-DF2": [1.08, 1.08, 5.5, 7.4, 8.8], "r²SCAN+rVV10": [1.18, 1.18, 4.4, 6.5, 8.0], "optB88-vdW": [1.03, 1.03, 6.1, 7.9, 9.1], "RPBE": [-0.55, 0.0, 13.0, 13.1, 13.1], "log10_prefactor": 16.9}], "HCHO*": [{"step": "HCHO* → HCO* + H*", "rev-vdW-DF2": [-0.39, 0.33, 11.1, 11.5, 11.8], "r²SCAN+rVV10": [-0.24, 0.41, 10.2, 10.8, 11.2], "optB88-vdW": [-0.32, 0.41, 10.2, 10.8, 11.2], "RPBE": [-0.35, 0.35, 10.9, 11.3, 11.6], "bonds_at_the_saddle": "C–H 1.55 Å", "log10_prefactor": 14.4}, {"step": "HCHO* → HCHO(g)", "rev-vdW-DF2": [1.02, 1.02, 7.0, 8.7, 9.9], "r²SCAN+rVV10": [1.3, 1.3, 4.0, 6.2, 7.8], "optB88-vdW": [1.02, 1.02, 7.0, 8.7, 9.9], "RPBE": [0.23, 0.23, 13.0, 13.1, 13.1], "log10_prefactor": 17.7}, {"step": "HCHO* → CH2* + O*", "values": "as above"}], "CH2CHCH2*": [{"step": "CH2CHCH2* → CH2CHCH* + H*", "values": "as above"}], "(Cp)*": [{"step": "(Cp)* → CHCHCHCHCH*", "values": "as above"}, {"step": "(Cp)* → cyclo[CCHCHCHCH]* + H*", "rev-vdW-DF2": [0.67, 1.19, 2.2, 4.2, 5.6], "r²SCAN+rVV10": [0.68, 1.25, 1.6, 3.7, 5.1], "optB88-vdW": [0.72, 1.24, 1.6, 3.7, 5.2], "RPBE": [0.74, 1.28, 1.2, 3.4, 4.9], "bonds_at_the_saddle": "C–H 1.89 Å", "log10_prefactor": 14.7}]}, "the_precursor_alone": {"about": "One dose and purge of the precursor on the clean face at 400 °C, in rev-vdW-DF2's simulation.", "gases_given_off_less_taken_up_per_nm2": {"H2(g)": 6.8, "Ni(CH2CHCH2)Cp(g)": -2.2, "C2H2(g)": 0.0097}, "left_on_each_nm2": {"CCHCHC*": 2.3, "CCHCCHC*": 0.99, "CHCCHC*": 0.78}, "one_of_its_routes": "Ni(CH2CHCH2)Cp(g) → Ni(s) + 2 CCHCHC* + 3 H2(g)", "steps": [{"step": "Ni(CH2CHCH2)Cp(g) → Ni(CH2CHCH2)(Cp)*", "values": "as above"}, {"step": "Ni(CH2CHCH2)(Cp)* → Ni(cyclo[CCHCHCHCH])(CH2CHCH2)* + H*", "values": "as above"}, {"step": "Ni(cyclo[CCHCHCHCH])(CH2CHCH2)* → Ni(CH2CHCH2)* + cyclo[CCHCHCHCH]*", "note": "Its lowest proposed path only rose, with no saddle, so the barrier is a lower bound for that path.", "rev-vdW-DF2": [0.91, 0.91, 4.4, 6.0, 7.1], "r²SCAN+rVV10": [1.04, 1.04, 3.0, 5.0, 6.4], "optB88-vdW": [0.88, 0.88, 4.7, 6.4, 7.4], "RPBE": [0.62, 0.69, 6.1, 7.3, 8.2], "log10_prefactor": 14.0}, {"step": "cyclo[CCHCHCHCH]* → CHCHCHCHC*", "rev-vdW-DF2": [-0.25, 0.58, 7.0, 8.0, 8.7], "r²SCAN+rVV10": [-0.37, 0.61, 6.7, 7.7, 8.5], "optB88-vdW": [-0.23, 0.65, 6.2, 7.4, 8.2], "RPBE": [-0.17, 0.7, 5.7, 6.9, 7.8], "bonds_at_the_saddle": "C–C 1.92 Å", "log10_prefactor": 13.1}, {"step": "CHCHCHCHC* → CHCCHCHC* + H*", "rev-vdW-DF2": [-0.28, 0.75, 6.7, 7.9, 8.8], "r²SCAN+rVV10": [-0.09, 0.98, 4.2, 5.9, 7.0], "optB88-vdW": [-0.24, 0.76, 6.6, 7.8, 8.6], "RPBE": [-0.29, 0.72, 7.0, 8.2, 9.0], "bonds_at_the_saddle": "C–H 1.52 Å", "log10_prefactor": 14.5}, {"step": "CHCCHCHC* → CCHCHC* + CH*", "rev-vdW-DF2": [0.39, 1.11, 1.4, 3.4, 4.8], "r²SCAN+rVV10": [0.41, 1.06, 1.9, 3.8, 5.2], "optB88-vdW": [0.43, 1.18, 0.7, 2.8, 4.3], "RPBE": [0.55, 1.32, -0.8, 1.6, 3.3], "bonds_at_the_saddle": "C–C 1.93 Å", "log10_prefactor": 13.2}, {"step": "Ni(CH2CHCH2)* → Ni* + CH2CHCH2*", "values": "as above"}, {"step": "CH2CHCH2* → CH2CHCH* + H*", "values": "as above"}, {"step": "CH2CHCH* → CHCHCH* + H*", "values": "as above"}, {"step": "CHCHCH* → C2H2* + CH*", "values": "as above"}, {"step": "2 CH* → C2H2*", "rev-vdW-DF2": [-0.32, 0.75, 5.0, 6.5, 7.4], "r²SCAN+rVV10": [-0.52, 0.66, 6.0, 7.3, 8.1], "optB88-vdW": [-0.28, 0.78, 4.6, 6.1, 7.2], "RPBE": [-0.31, 0.78, 4.7, 6.2, 7.2], "bonds_at_the_saddle": "C–C 1.90 Å", "log10_prefactor": 13.0}, {"step": "C2H2* → CHC* + H*", "times": "2", "values": "as above"}, {"step": "2 CHC* → CCHCHC*", "values": "as above"}, {"step": "2 H* → H2*, with no saddle by assumption", "times": "3", "note": "Many starts of H2* fell apart as they relaxed on the learned potential PET-MAD, so the simulation lets it split and rejoin with no saddle, beside any path that has one. DFT didn't test that.", "reaction_energy_eV": {"rev-vdW-DF2": 0.82, "r²SCAN+rVV10": 0.85, "optB88-vdW": 0.79, "RPBE": 0.76}}, {"step": "H2* → H2(g)", "times": "3", "rev-vdW-DF2": [0.26, 0.26, 11.8, 12.2, 12.4], "r²SCAN+rVV10": [0.35, 0.35, 10.9, 11.4, 11.7], "optB88-vdW": [0.2, 0.2, 12.5, 12.7, 12.9], "RPBE": [0.0, 0.0, 13.0, 13.1, 13.1], "log10_prefactor": 14.4}, {"step": "Ni* → Ni(s)", "values": "as above"}]}, "by_thermodynamics": {"about": "Each reactant's most favourable overall reaction by itself or with the film, whatever its rate, among the calculated solids and this network's gases, by rev-vdW-DF2's free energy at 300 °C.", "Ni(CH2CHCH2)Cp": {"reaction": "Ni(CH2CHCH2)Cp(g) → Ni(s) + 11/2 C(s) + 5/2 CH4(g)", "electronic energy, and free energy at 200, 300 and 400 °C with each gas at 1 bar, in eV": {"rev-vdW-DF2": [-4.39, -5.11, -5.25, -5.38], "r²SCAN+rVV10": [-4.53, -5.25, -5.39, -5.52], "optB88-vdW": [-4.5, -5.22, -5.36, -5.49], "RPBE": [-3.59, -4.31, -4.45, -4.57]}, "agreement": "The functionals agree on the sign at 300 °C, where they differ by up to 0.94 eV, or 18% of its mean size."}, "HCHO": {"reaction": "HCHO(g) → 1/2 CO2(g) + 1/2 CH4(g)", "electronic energy, and free energy at 200, 300 and 400 °C with each gas at 1 bar, in eV": {"rev-vdW-DF2": [-1.35, -1.21, -1.19, -1.17], "r²SCAN+rVV10": [-1.45, -1.31, -1.29, -1.28], "optB88-vdW": [-1.33, -1.19, -1.17, -1.15], "RPBE": [-1.36, -1.22, -1.21, -1.19]}, "agreement": "The functionals agree on the sign at 300 °C, where they differ by up to 0.12 eV, or 10% of its mean size."}}, "decomposition_in_the_gas": {"method": "Single points in Gaussian bases in our DFT code, on PBE0-D3(BJ) structures, for the single steps that a search with the learned potential OrbMol-v2 found likeliest. Saddles have transition-state theory's rates, and bonds that break without one a ceiling, from rejoining at every collision. The rates are for 10 Pa of the vapour in 100 Pa of N2, and are forward ones alone, so less is lost where the products rejoin. Surfaces, chains and routes of several steps aren't counted, and can be far faster. Against 5 measured rates of silanes' and aluminium alkyls' eliminations at high pressure, the rates were off by a mean factor of 18.1 in ωB97M-V, 19.8 in PBE0-D3(BJ) and 86.0 in r²SCAN-D4. As free-energy barriers, in ωB97M-V, 8 differences between them of over 0.2 eV (0.68 on average) were 29% off, and 100% had the right sign. So ωB97M-V missed our pass mark (tenfold, with differences under 50% off and 85% right in sign). No transition metal's rate was checked, nor the slowing at low pressure. These rates aren't in the simulation.", "Ni(CH2CHCH2)Cp": {"fastest_at_400_°C": "Ni(CH2CHCH2)Cp → NiHCp + CH2CCH2", "doubts": ["Some of these results are doubtful; see the notes after them."], "log10 of a ceiling on the calculated channels' forward rate per second at 200, 300 and 400 °C": {"ωB97M-V": [-7.3, -2.6, 0.7], "PBE0-D3(BJ)": [-8.6, -3.6, -0.2], "r²SCAN-D4": [-12.4, -6.8, -2.9], "ωB97M(2)": [-23.1, -15.6, -10.4], "CCSD(T)": [-15.0, -8.9, -4.7]}, "notes_on_the_results": {"doubts": ["The fastest channel, Ni(CH2CHCH2)Cp → NiHCp + CH2CCH2, needs a change of spin, so its real rate may be lower by many powers of ten.", "ωB97M-V's energy of Ni(CH2CHCH2)Cp → NiHCp + CH2CCH2 is 70 kJ/mol below CCSD(T)'s 337 (both electronic), so the main value is unsure.", "The energy of Ni(CH2CHCH2)Cp → NiHCp + CH2CCH2 by ωB97M(2) lies 97 kJ/mol outside the other functionals' 267 to 313 (all electronic). Either side may be wrong."]}}, "HCHO": {"fastest_at_400_°C": "HCHO → CO + H2", "log10 of the calculated channels' forward rate per second at 200, 300 and 400 °C": {"ωB97M-V": [-27.2, -20.6, -16.0], "PBE0-D3(BJ)": [-26.6, -20.1, -15.5], "r²SCAN-D4": [-25.1, -18.9, -14.5], "ωB97M(2)": [-28.1, -21.3, -16.5], "CCSD(T)": [-27.1, -20.5, -15.9]}}}}, "simulated_growth": {"about": "Simulated every 25 °C. Growth is the metal's atoms a nm² in the last cycle, and counts from 0.15. It's unlimited, as in chemical vapour deposition, if it's over 30 or if a dose of the precursor by itself still deposits over a quarter as much after 200 to 1,900 s of it, on the shared steps, which lack any traps or routes that this cycle's add. That deposit may then still be changing, by tenfold or more. What one reactant deposits otherwise is named at about that share, and etching is a net loss of the metal. Such rates assume an endless supply of gas. Self-limited growth needn't be saturated, since the cycle may clear the residues that stop a reactant by itself. A window is where growth is self-limited, the metal's share of the deposit is within 9 at.% of the film's, the precursor doesn't go on depositing with its residues, and no foreign solid is named. One is named only if it's favoured at the end of every dose (in unlimited growth, of the precursor's), among the elements and the incomplete set of compounds, nearly all binary, that were calculated. The face also has to hold over one atom a nm² of each of its foreign elements, even if only in whole ligands, so a solid may be favoured within a window too. Of several, the one that gains most for each of its atoms is named, though another may be more stable. All four functionals put every checked deposition from a halide, a carbonyl or RuO4 too far uphill, by about half of its enthalpy's mean size, so a lack of growth, or etching, may be false even where they agree.", "doubt": "With no Hubbard U, rev-vdW-DF2 forms NiO from its elements with a static energy of -1.50 eV, 40% less in size than r²SCAN+rVV10's -2.51, so it may miss an oxide. The precursor's carbon has no sink in the model's main runs, so any that stays shuts the face, and limits the growth by assumption. A lack of deposition by the precursor alone, or a window's upper end, is therefore no sign that it's stable. In the other limit, if its carbon can also become graphite with no barrier, which may be too easy, the precursor alone first goes on depositing at 300 °C in rev-vdW-DF2. Only bare C atoms and chains become graphite, so any other fragments can jam the face, and delay that by over 100 K. ", "rev-vdW-DF2": {"outcomes": {"50 to 575 °C": "no growth of Ni, with solid C favoured", "600 to 650 °C": "unlimited growth, with solid C favoured"}, "°C": [100, 150, 200, 250, 300, 350, 400], "Ni in a cycle": [0, 0.0073, 0, 0, 0, 0.0057, 0.062], "Ni from the precursor alone, with no sink for its carbon": [0, 0, 0, 0, 0, 0, 0], "Ni from the precursor alone, if its residues can form solids, and its carbon graphite, with no barrier": [0, 0, 0, 0, 3.8, 17, 400], "still_changing_in_the_last_cycle": "175 °C", "C left in broken ligands by its first dose": [12, 14, 16, 17, 17, 17, 17], "at_400_°C_where_the_cycles_give_no_growth": {"left_on_each_nm2": {"CCHCHC*": 1.9, "CCHCCHC*": 1.1, "CHCCHC*": 0.91, "O*": 0.14}, "most_limiting_step": "HCHO* → CH2* + O*, in the dose and purge of HCHO. Its barrier on the bare face is 0.82 eV. Made ten times faster both ways, it raises the growth a few cycles later from 0.062 to 0.2, the most of 35 tried that pile up no residue. Over the last 20 of 200 more cycles the mean growth is 0.2 with that haste, and 0.062 without."}}, "r²SCAN+rVV10": {"outcomes": {"50 to 175 °C": "no growth of Ni, with solid C favoured", "200 to 300 °C": "self-limited growth, with solid C favoured", "325 to 400 °C": "no growth of Ni, with solid C favoured", "425 °C": "self-limited growth, with solid C favoured", "450 to 650 °C": "no growth of Ni, with solid C favoured"}, "°C": [100, 150, 200, 250, 300, 350, 400], "Ni in a cycle": [0, 0.0065, 0.17, 1.2, 0.56, 0.0056, 0.068], "Ni from the precursor alone, with no sink for its carbon": [0, 0, 0.013, 0, 0, 0, 0], "Ni from the precursor alone, if its residues can form solids, and its carbon graphite, with no barrier": [0, 0, 0.021, 2.8, 9.4, 28, 540], "C left in broken ligands by its first dose": [11, 12, 13, 17, 18, 18, 18], "at_175_°C_where_the_cycles_give_no_growth": {"left_on_each_nm2": {"CO*": 7.9, "O*": 1.3, "CCHCHC*": 0.61, "CHC*": 0.064}, "most_limiting_step": "CO* → CO(g), in the dose and purge of HCHO. Its barrier on the bare face is 2.03 eV. Made ten times faster both ways, it raises the growth a few cycles later from 0.029 to 0.11, the most of 27 tried that pile up no residue. Over the last 20 of 200 more cycles the mean growth is 0.11 with that haste, and 0.029 without."}}, "optB88-vdW": {"outcomes": {"50 to 400 °C": "no growth of Ni, with solid C favoured", "425 °C": "self-limited growth, with solid C favoured", "450 to 500 °C": "no growth of Ni, with solid C favoured", "525 to 650 °C": "unlimited growth, with solid C favoured"}, "°C": [100, 150, 200, 250, 300, 350, 400], "Ni in a cycle": [0, 0.0098, 0, 0, 0, 0.022, 0.12], "Ni from the precursor alone, with no sink for its carbon": [0, 0.0061, 0, 0, 0, 0, 0], "Ni from the precursor alone, if its residues can form solids, and its carbon graphite, with no barrier": [0, 0.0061, 0, 0, 2.7, 14, 260], "C left in broken ligands by its first dose": [12, 13, 16, 16, 17, 17, 17], "at_400_°C_where_the_cycles_give_no_growth": {"left_on_each_nm2": {"CCHCHC*": 1.6, "CCHCCHC*": 1.5, "CHCCHC*": 0.34, "O*": 0.21}, "most_limiting_step": "HCHO* → CH2* + O*, in the dose and purge of HCHO. Its barrier on the bare face is 0.89 eV. Made ten times faster both ways, it raises the growth a few cycles later from 0.12 to 0.35, the most of 34 tried that pile up no residue. Over the last 20 of 200 more cycles the mean growth is 0.35 with that haste, and 0.12 without."}}, "RPBE": {"outcomes": {"50 to 125 °C": "no growth of Ni, with solid C favoured", "150 to 650 °C": "no growth of Ni"}, "°C": [100, 150, 200, 250, 300, 350, 400], "Ni in a cycle": [0, 0, 0, 0, 0, 0, 0], "Ni from the precursor alone, with no sink for its carbon": [0, 0, 0, 0, 0, 0, 0], "Ni from the precursor alone, if its residues can form solids, and its carbon graphite, with no barrier": [0, 0, 0, 0, 0, 0, 0], "C left in broken ligands by its first dose": [0, 0, 0, 0, 0, 0, 0], "at_400_°C_where_the_cycles_give_no_growth": {"left_on_each_nm2": {"O*": 0.074}, "most_limiting_step": "Ni(CH2CHCH2)(Cp)* → Ni(cyclo[CCHCHCHCH])(CH2CHCH2)* + H*, in the dose and purge of Ni(CH2CHCH2)Cp. Its barrier on the bare face is 0.42 eV. Made ten times faster both ways, it raises the growth a few cycles later from 1e-05 to 7.1e-05, the most of 48 tried that pile up no residue. Over the last 20 of 200 more cycles the mean growth is 7.1e-05 with that haste, and 1e-05 without."}}, "rev-vdW-DF2, if every adsorbate crowds every other": {"50 to 500 °C": "no growth of Ni, with solid C favoured", "525 to 650 °C": "unlimited growth, with solid C favoured"}}, "one_simulated_cycle": {"about": "Cycle 10 of rev-vdW-DF2's simulation at 400 °C, on each nm². Only the largest amounts are given.", "doses": [{"dose": "Ni(CH2CHCH2)Cp", "gases_given_off_less_taken_up": {"H2(g)": 0.21, "CO(g)": 0.14, "Ni(CH2CHCH2)Cp(g)": -0.062}, "left_after_its_purge": {"CCHCHC*": 2.0, "CCHCCHC*": 1.1, "CHCCHC*": 0.86}}, {"dose": "HCHO", "gases_given_off_less_taken_up": {"HCHO(g)": -920, "H2(g)": 920, "CO(g)": 920, "C2H2(g)": 0.3, "CO2(g)": 0.096, "H2O(g)": 0.0075}, "left_after_its_purge": {"CCHCHC*": 1.9, "CCHCCHC*": 1.1, "CHCCHC*": 0.91, "O*": 0.14, "C2*": 0.077}}]}, "simulated_window_up_to_400_°C": {"rev-vdW-DF2": "none", "r²SCAN+rVV10": "none", "optB88-vdW": "none", "RPBE": "none", "agreement": "No functional has one.", "rev-vdW-DF2, if every adsorbate crowds every other": "none", "self-limited growth, without the window's other conditions": {"rev-vdW-DF2": "none", "r²SCAN+rVV10": "200 to 300 °C", "optB88-vdW": "none", "RPBE": "none"}}}